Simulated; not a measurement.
{"formula": "YAc(BO3)2", "space_group": "C2/c", "property": "effective masses", "method": {"name": "r²SCAN without spin–orbit coupling or phonons, as the bare bands' conductivity masses, averaged over each edge's carriers at 300 K", "program": "The DFT code and BoltzTraP2 26.3.1", "known_error": "In our tests against HSE06 with spin–orbit coupling, r²SCAN's mean masses were 8% off for the electrons of 12 semiconductors and 13% off for the holes of nine, which were mostly too light."}, "notes": ["A carrier's mass is the harmonic mean over directions.", "The distance to the next band is the least at one k-point, among the states within 0.1 eV of the edge.", "Coordinates of k are in the reciprocal axes of the conventional cell.", "The remaining notes are on the crystal's structure and ground state.", "The gap in r²SCAN is typically 20 to 30% too narrow, by our tests."], "values": {"electron_mass_mₑ": 0.5, "electron_masses_by_direction_mₑ": {"at 2° from [10−1]": 0.45, "along b": 0.51, "at 16° from [101]": 0.55}, "electron_density_of_states_mass_mₑ": 0.49, "effective_density_of_conduction_states_at_300_K_per_cm3": 8.6e+18, "conduction_bottom_at": "Γ", "distance_to_the_next_conduction_band_eV": 0.49, "hole_mass_mₑ": 1.9, "hole_masses_by_direction_mₑ": {"along b": 1.3, "along [101]": 1.4, "at 15° from [10−1]": 7.5}, "hole_density_of_states_mass_mₑ": 2.3, "effective_density_of_valence_states_at_300_K_per_cm3": 9e+19, "valence_top_at": "zone-boundary point k = (0, 1, 0)", "distance_to_the_next_valence_band_eV": 0.56}, "structure": {"cell": {"a": 8.25, "b": 9.809, "c": 6.523, "beta": 108.97}, "sites": [["Y", "4e", 0, 0.0906, 0.25], ["Ac", "4e", 0, 0.6517, 0.25], ["B", "8f", 0.2461, 0.381, 0.2276], ["O", "8f", 0.0952, 0.114, 0.6147], ["O", "8f", 0.1634, 0.2591, 0.1715], ["O", "8f", 0.1894, 0.4967, 0.1073]], "relaxed_in": "r²SCAN", "starting_structure": "a calculated one from the Alexandria database"}, "ground_state": {"method": "r²SCAN", "program": "dft", "energy_above_hull_meV_per_atom": 27, "magnetic_order": "none"}, "run_times": {"this_property": ["r²SCAN single point with band energies, 5 runs (20 atoms, 45 k-points): from 14 s to 46 s (both of those: bands at 320 k-points) on 16 vCPUs, summing to 2.4 min.", "r²SCAN single point with band energies (20 atoms, 45 k-points, bands at 18 k-points): 32 s on 4 vCPUs (Intel Xeon).", "BoltzTraP2, band interpolation and Boltzmann transport (20 atoms, 4 bands, 586 irreducible k-points): 34 s on 4 vCPUs (AMD EPYC).", "Together these used 42 vCPU-minutes."]}}